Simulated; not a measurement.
{"formula": "Hf2Pd6Au", "space_group": "C2/m", "property": "Mössbauer parameters", "of": {"nucleus": "197Au"}, "method": {"name": "r²SCAN", "program": "dft", "known_error": "Those of linear gold(I) were 11 to 38% too small, and those of square-planar gold(III) up to 1.9 mm/s off, most of all where the measured one is near zero."}, "notes": ["Spin–orbit coupling is left out, which can move the gradients at and beside Hf and Au. In our tests it moved some heavy elements' by next to nothing, and Bi's in Bi₂Se₃ by over half.", "The line was fitted to shifts from −1.47 to +2.45 mm/s, so one outside that range may be further off."], "structure": {"cell": {"a": 9.018, "b": 4.013, "c": 8.453, "beta": 108.55}, "sites": [["Hf", "4i", 0.3246, 0, 0.7655], ["Pd", "4i", 0.0027, 0, 0.3328], ["Pd", "4i", 0.3346, 0, 0.1095], ["Pd", "4i", 0.3373, 0, 0.4459], ["Au", "2a", 0, 0, 0]], "relaxed_in": "r²SCAN", "starting_structure": "a calculated one from the Alexandria database"}, "values": {"sites": {"Au": {"isomer_shift_mm_per_s": null, "quadrupole_splitting_mm_per_s": -2.59, "Vzz_1e21_V_per_m2": -24.2, "asymmetry": 0.19, "Vzz_axis": "at 39° to its shortest bond (to Pd)"}}}, "ground_state": {"method": "r²SCAN", "program": "dft", "energy_above_hull_meV_per_atom": 94, "magnetic_order": "none"}, "notes_on_the_results": {"notes": ["The parameters are for atoms at rest. Velocities are for the γ ray of 77.3 keV. The splitting has the sign of eQVzz, for the ground level's tabulated quadrupole moment Q of +547 mb (Stone, IAEA, INDC(NDS)-0833, 2021).", "At Au the isomer shift comes out as +3.55 mm/s.", "By Löwdin's projections in the DFT code, Au's d orbitals hold 9.60 electrons, and dxy + dx²−y² − (dxz + dyz)/2 − dz² is −0.06, with z along the axis of Vzz. These counts move charge from anions to cations, so they compare only between sites with like neighbours, and to about 0.03 electron. A positive imbalance makes Vzz more positive, but uneven p orbitals, which aren't counted, often outweigh it.", "The isomer shift is against a source in Pt, from the density at the nucleus by a straight line that is fitted to the measured shifts of 12 sites. It misses those by nearly a fifth of their range, so the shift isn't given as a value."]}, "run_times": {"this_property": ["r²SCAN single point with electric field gradients (9 atoms, 2,800 k-points): 3.2 min on 16 vCPUs (Intel Xeon).", "r²SCAN single point with electric field gradients on a coarser k-mesh as a check (9 atoms, 1,512 k-points): 63 s on 16 vCPUs (Intel Xeon).", "r²SCAN single point (9 atoms, 576 k-points): 24 s on 16 vCPUs (Intel Xeon).", "Together these used 74 vCPU-minutes."]}}